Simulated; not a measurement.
{"property": "XPS core-level shifts at a defect", "host": "zinc-blende CdTe", "formula": "CdTe", "space_group": "F-43m", "defect": "Cl on a site of Te next to P on a site of Te", "symbol": "Cl_Te–P_Te(0)", "charge": 0, "series": ["Core-level shifts of Cl in zinc-blende CdTe", "Core-level shifts of P in zinc-blende CdTe", "Core-level shifts of the host's atoms around a guest on a site of Te next to P on a site of Te in zinc-blende CdTe"], "method": "Every value is calculated by DFT, and not measured, in the plane-wave PAW program VASP 6.6.1. The cell has 216 sites, on a lattice from r²SCAN in our DFT code, with one mean-value k-point, a cutoff of 320 eV and the PAW files Cd, Cl_GW, P_GW and Te_GW. The start is the lowest state of this charge in an earlier search of many sites, shapes and spins, in r²SCAN and HSE06. Its relaxation is in the meta-GGA r²SCAN, as a closed shell. That state's bonds, charges and core levels are used to choose at most three atoms, within 5.5 Å of the defect. On that structure, r²SCAN, the screened hybrid HSE06 and the GGA PBEsol give each one's binding energy as the difference of two total energies (ΔSCF), without and with a whole core hole. Its electron leaves the cell, the valence electrons relax, and the atoms and the other core electrons are held. The hole has no spin, and there is no spin–orbit coupling. Such an energy holds a constant of the PAW file, so only its shift is given, from a reference in the same supercell. Our own code aligns each cell with the perfect one by its far atoms' core levels, and takes out the potential of a charged defect's images, as Kumagai and Oba's point charges (Phys. Rev. B 89, 195205) in the crystal's calculated static permittivity. Bader charges are from critic2, with the smooth valence density summed in the whole density's basins, so they can differ from all-electron ones. The warm-ups start from neutral atoms' density, which in a charged cell draws a harmless warning from VASP's mixer (BRMIX).", "definitions": "A positive shift is to a higher binding energy. It's that between two peaks of one sample, with one Fermi level, in the limit of few defects. A defect that moves the Fermi level also moves all the peaks together, which isn't counted. A charged defect's own potential is counted, with no screening by free carriers or by a nearby defect of the other sign. The initial-state part is from the Kohn–Sham core level in the ground state, and the screening part is the rest, which is negative where the electrons screen the hole better than at the reference. The final state is the one that an SCF with a closed shell reached, and there are no satellites, widths or intensities. Few atoms lie beside a dilute defect, so a shift doesn't show that its peak could be seen. A small v is a vacancy.", "lab_check": "This method missed its lab check, whose mark was a mean miss of 25%. On 36 shifts of a host's atom with one or two known bonds changed, r²SCAN's mean miss was 0.63 eV, or 56% of the measured shifts' mean size (59% in HSE06 and 52% in PBEsol). Of the 34 that were measured at 0.3 eV or more, it gave 33 the right sign and 1 almost no shift, but it gave the smaller shift of Si–H in silicon the wrong sign. All are lines of O, C, Si, Ge or As, so no metal's line was checked, and none was measured at a lone defect in a bulk crystal. They are of the same bond at a surface, at an interface or in a film, where its strain, screening and charge differ. Our shift was too large in 13 of the 14 where our defect was charged (mostly O–H), and too small in 15 of the 22 where it was neutral. On 6 shifts between two forms of a guest, mostly in heavily doped or implanted samples, r²SCAN's mean miss was 2.55 eV (89%), with every sign right. Most of that miss is from two shifts in SiO₂ between forms of opposite charge, which it made about 2.5 times too large.", "known_error": "In our tests in r²SCAN, a cell about twice as large moved 35 shifts at 16 charged defects by a mean 0.02 eV (1.5% of their mean size) and at most 0.08, and 12 shifts at 6 neutral ones by a mean 0.04 eV (6%) and at most 0.15, at a deep defect in silicon. A cutoff of 600 eV with harder PAW files for the light elements moved 20 shifts by a mean 0.01 eV (0.7%). Like atoms' core levels in the perfect cells differ by up to 0.04 eV, and mostly by under 0.01, so a shift of under 0.1 eV means little. Searching 61 defects again, with three times the random moves, found a lower state at 7 of their 183 stable charges (4%).", "notes": ["In our tests on a few gas molecules, the frozen core of this PAW file for P made P 2p shifts about 8% larger than all-electron ΔSCF's in PySCF."], "lines": [{"line": "Cl 2p", "atom": "Cl1", "which": "the defect's own Cl", "neighbours_in_r²SCAN": "3 Cd at 2.77 to 2.81 Å", "Bader_charge_in_r²SCAN_e": -0.69, "against": "the line of Cl_Te(+1) in the same crystal", "shift_eV": {"r²SCAN": -0.26, "HSE06": -0.26, "PBEsol": -0.24}, "agreement_between_methods": "The three methods agree on the sign. They span 0.02 eV, or 8% of their mean size.", "parts_in_r²SCAN_eV": {"initial_state": -0.35, "screening": 0.09}, "alignment_and_images_included_in_r²SCAN_eV": -0.21, "reference_sites_in_r²SCAN": [{"neighbours": "4 Cd at 2.91 to 2.95 Å", "Bader_charge_e": -0.7}]}, {"line": "P 2p", "atom": "P2", "which": "the defect's own P", "neighbours_in_r²SCAN": "4 Cd at 2.47 to 2.53 Å", "Bader_charge_in_r²SCAN_e": -0.77, "against": "the line of P_Te(-1) in the same crystal", "shift_eV": {"r²SCAN": 0.35, "HSE06": 0.36, "PBEsol": 0.33}, "agreement_between_methods": "The three methods agree on the sign. They span 0.03 eV, or 9% of their mean size.", "parts_in_r²SCAN_eV": {"initial_state": 0.34, "screening": 0.01}, "alignment_and_images_included_in_r²SCAN_eV": 0.16, "reference_sites_in_r²SCAN": [{"neighbours": "4 Cd at 2.51 Å", "Bader_charge_e": -0.78}]}, {"line": "Cd 3d", "atom": "Cd3", "which": "the Cd whose bonds the defect changes most, or one of several such, which is on or near a site of its own, 2.5 Å from the nearest part of the defect", "neighbours_in_r²SCAN": "1 P at 2.47 Å and 2 Te at 2.83 Å", "Bader_charge_in_r²SCAN_e": 0.59, "against": "the line of Cd in the perfect crystal", "shift_eV": {"r²SCAN": 0.05, "HSE06": 0.06, "PBEsol": 0.06}, "agreement_between_methods": "The three methods agree that it's within 0.1 eV of zero. They span 0.01 eV.", "parts_in_r²SCAN_eV": {"initial_state": 0.0, "screening": 0.05}, "alignment_and_images_included_in_r²SCAN_eV": -0.04, "reference_sites_in_r²SCAN": [{"neighbours": "4 Te at 2.84 Å", "Bader_charge_e": 0.6}]}], "structure_in_r²SCAN": {"shape": "One Cl lies 0.32 Å from a 4-fold site of Te, with 3 Cd at 2.77 to 2.81 Å. One P lies on a 4-fold site of Te, with 4 Cd at 2.47 to 2.53 Å. Those two atoms are 4.96 Å apart.", "largest_force_eV_per_Å": 0.03, "triplet_above_the_closed_shell_at_this_structure_and_k_point_eV": 1.64, "nearest_and_most_shifted_atoms": {"columns": "atom, x, y and z (Å from the defect's middle), Bader charge (e), and initial-state shift (eV; Cd 3d, Cl 2p, P 2p and Te 3d) from its own site in the perfect crystal, or for one of the defect's own atoms from its reference", "rows": ["Cl1 0.078 1.751 1.752 -0.69 -0.35", "P2 -0.078 -1.751 -1.751 -0.77 +0.34", "Cd3 -1.828 -0.520 -0.522 +0.59 +0.00", "Cd4 1.326 -3.202 -0.253 +0.61 -0.27", "Cd5 1.326 -0.253 -3.203 +0.61 -0.28", "Cd6 -1.545 -3.208 -3.207 +0.60 -0.30", "Cd7 -1.713 3.244 3.243 +0.69 +0.21", "Cd8 1.596 -0.070 3.238 +0.69 +0.17", "Cd9 1.600 3.243 -0.075 +0.68 +0.18", "Te10 3.175 1.602 4.852 -0.59 +0.09", "Te11 3.175 4.852 1.604 -0.59 +0.09", "Te12 -0.069 4.853 4.854 -0.59 +0.10", "Te13 3.129 -4.948 -1.683 -0.60 -0.11", "Te14 3.129 -1.684 -4.948 -0.60 -0.11", "Te15 3.088 1.507 -1.700 -0.59 +0.01", "Te16 3.087 -1.699 1.508 -0.59 +0.01", "Te17 -0.121 -4.972 -4.971 -0.60 -0.12", "Te18 -3.343 1.551 4.803 -0.59 +0.11"]}, "references": {"Cl_Te(+1)": "One Cl lies on a 4-fold site of Te, with 4 Cd at 2.91 to 2.95 Å.", "P_Te(-1)": "One P lies on a 4-fold site of Te, with 4 Cd at 2.51 Å."}, "primitive_cell_Å": ["3.2787 -3.2787 0.0000", "-3.2787 0.0000 -3.2787", "3.2787 3.2787 0.0000"], "supercell_matrix": [[-3, -6, -3], [-3, 0, 3], [-3, 0, -3]], "nearest_image_Å": 19.7}, "run_times": ["r²SCAN relaxation in VASP, with core levels and a triplet's single point, 3 runs (216 atoms): 1,784 to 2,216 s each on 16 vCPUs (AMD EPYC, Intel Xeon).", "r²SCAN relaxation of the perfect cell in VASP, with core levels (216 atoms): 1,719 s on 16 vCPUs (AMD EPYC).", "r²SCAN single point in VASP, and its Bader charges in critic2, 4 runs (216 atoms): 1,283 to 2,111 s each on 16 vCPUs (AMD EPYC, Intel Xeon).", "r²SCAN single points without a core hole and with each, in VASP, from a semilocal warm-up, 5 runs (216 atoms): 1,586 to 4,147 s each on 16 vCPUs (AMD EPYC, Intel Xeon).", "HSE06 single point without a core hole, in VASP, from a semilocal warm-up, 4 runs (216 atoms): 5,432 to 8,183 s each on 16 vCPUs (AMD EPYC, Intel Xeon).", "HSE06 single point with a core hole, in VASP, from a semilocal warm-up, 7 runs (216 atoms): 4,794 to 8,454 s each on 16 vCPUs (AMD EPYC, Intel Xeon).", "PBEsol single points without a core hole and with each, in VASP, from a semilocal warm-up, 5 runs (216 atoms): 1,318 to 2,191 s each on 16 vCPUs (AMD EPYC, Intel Xeon).", "PBEsol single point without a core hole, in VASP, from a semilocal warm-up (216 atoms): 646 s on 16 vCPUs (Intel Xeon)."]}